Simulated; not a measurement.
{"material": "amorphous Sn₅₅Ge₂₈Zn₁₇ oxide", "family": "amorphous oxide semiconductors", "design": {"base": "Sn", "second": "Zn", "second_percent": 17, "third": "Ge", "third_percent": 28, "fourth": null, "fourth_percent": 0}, "nominal_atomic_percent": {"Ge": 9.89, "O": 64.66, "Sn": 19.43, "Zn": 6.01}, "method": "One cell of this glass, which learned potentials quenched from the melt and DFT then relaxed. One cell's values scatter about the glass's. Springs kept the hot anions from pairing. So fast a quench leaves more disorder than a real glass has, and the composition may really crystallise or unmix. VASP then calculated the cells in r²SCAN+rVV10 at one k-point, without spin. A cell counts as relaxed if no force is over 0.15 eV/Å. A learned potential proposes how the ions follow a strain or a field, and directions in which it slides are pinned. That can leave one cell's modulus a fifth too high. The moduli are Voigt's averages, an upper bound. Neighbours are counted within 1.32 times the cation's usual distance to its three nearest anions, and their means are over the cations. The mean bond length averages each kind of bond's median. The formation energy is from the elements' crystals and molecules, whose runs had their own cutoff and k-meshes, with no correction. The electrons' responses are plain r²SCAN's. ε∞ is from our DFT code, by perturbation theory on a 3×3×3 mesh, with the cells as VASP had relaxed them. The ions' part of κ is VASP's, with Born charges from a finite field at one k-point. The spectrum is VASP's, of independent electrons on a 3×3×3 mesh, with the empty bands raised by HSE06's shift. Tauc's line is fitted where α is 30,000 to 200,000 per cm, and no gap is given where it ends well below the cells' lowest transitions. The index is at 633 nm, from our DFT code's ε∞, with that spectrum's dispersion.", "check_against_measurements": {"summary": "Against measurements on dense films and bulk glasses of oxides and oxynitrides, this method's mean error, and its root-mean-square error in a change, were: density 1% low and 5% (45 cases); Young's modulus 18% low and 21% (29 cases); index 1% high and 3% (34 cases); dielectric constant κ 3% low and 37% (76 cases); Tauc gap 13% low and 23% (31 cases, and 1 with no value). Over amorphous materials of all sorts, they were 1% high and 2% for 50 bond lengths, and 1% high and 13% for 53 coordination numbers. No formation energy or thermal conductivity was compared. Those cases had ε∞ from VASP's finite field at one k-point, so the index and κ with our DFT code's ε∞ haven't been compared with measurements.", "properties": {"density": {"bar": "met", "least_change_taken_as_resolved": "12%"}, "Young's modulus": {"bar": "missed, with an error in a change of 21% (23% among films), against a bar of 11% and 64% for predicting no change", "least_change_taken_as_resolved": "26%"}, "refractive index": {"bar": "missed, with an error in a change of 4.1% among films, against a bar of 3.5% and 19% for predicting no change", "least_change_taken_as_resolved": "7%"}, "dielectric constant κ": {"bar": "missed, with an error in a change of 37% (45% among films), against a bar of 15% and 90% for predicting no change", "least_change_taken_as_resolved": "57%"}, "mean bond length": {"bar": "missed, with an error in a change of 2.7% among films, against a bar of 2% and 22% for predicting no change", "least_change_taken_as_resolved": "4%"}, "mean coordination number": {"bar": "missed, with an error in a change of 13% (15% among films), against a bar of 10% and 69% for predicting no change", "least_change_taken_as_resolved": "17%"}}}, "atoms_in_the_cell": {"Ge": 10, "O": 66, "Sn": 20, "Zn": 6}, "density_g_per_cm3": 5.891, "youngs_modulus_gpa": 111.154, "mean_coordination": 5.361, "mean_bond_length_angstrom": 1.993, "formation_energy_ev_per_atom": -1.716, "static_dielectric_constant": 13.602, "refractive_index": 2.035, "bulk_modulus_gpa": 113.581, "shear_modulus_gpa": 41.572, "electronic_dielectric_constant": 3.967, "hse06_gap_between_levels_at_gamma_ev": 2.476, "failures": [], "structure_from_the_learned_potential": {"cubic_cell_side_angstrom": 10.88, "positions_angstrom": {"Ge": [[8.089, 8.407, 7.525], [6.736, 2.138, 9.484], [9.341, 1.659, 0.223], [5.151, 8.532, 8.462], [5.597, 5.815, 2.904], [7.17, 10.055, 0.689], [2.412, 10.384, 8.8], [10.863, 3.732, 8.93], [0.475, 6.186, 10.206], [2.689, 1.458, 2.373]], "O": [[1.803, 2.405, 1.266], [0.667, 7.369, 3.063], [2.761, 6.019, 4.388], [9.665, 5.133, 1.98], [5.753, 7.022, 4.244], [9.529, 4.174, 7.685], [0.312, 2.276, 7.958], [6.922, 9.95, 2.407], [6.548, 0.595, 10.712], [6.656, 3.697, 8.491], [5.391, 10.582, 6.711], [0.921, 2.97, 5.272], [8.089, 2.777, 10.474], [6.831, 8.93, 8.653], [7.316, 5.815, 10.554], [4.273, 9.97, 8.977], [9.586, 0.372, 9.819], [6.801, 1.837, 2.974], [4.185, 5.804, 1.756], [5.088, 9.666, 4.096], [0.523, 9.986, 8.771], [10.163, 10.432, 3.671], [7.506, 8.017, 5.825], [8.198, 8.743, 0.155], [3.157, 3.412, 6.475], [4.96, 2.101, 9.572], [10.331, 5.428, 5.081], [0.061, 9.663, 1.054], [4.587, 7.209, 9.502], [2.712, 1.124, 8.282], [1.21, 7.595, 9.507], [9.005, 1.742, 6.327], [7.65, 10.728, 4.624], [7.514, 6.554, 7.729], [2.558, 10.65, 10.581], [3.41, 2.257, 3.737], [9.922, 2.176, 1.883], [7.123, 4.924, 2.713], [10.158, 7.233, 0.29], [2.5, 9.216, 7.432], [4.937, 4.458, 4.014], [2.911, 7.965, 1.309], [1.508, 4.48, 2.981], [1.517, 6.509, 6.883], [8.603, 0.327, 1.248], [2.744, 0.342, 5.396], [1.347, 5.405, 0.646], [1.383, 4.822, 8.955], [6.314, 7.147, 1.734], [2.359, 8.666, 4.787], [4.756, 5.285, 7.059], [9.621, 8.07, 8.465], [4.209, 0.864, 1.639], [7.474, 4.96, 5.389], [8.575, 7.6, 3.024], [5.401, 9.421, 0.396], [4.841, 7.952, 6.803], [10.829, 8.465, 5.764], [1.931, 10.809, 2.854], [8.84, 2.969, 4.119], [6.107, 2.353, 5.791], [7.506, 1.121, 8.291], [0.429, 0.302, 6.371], [10.704, 2.842, 10.509], [9.943, 5.137, 9.821], [8.634, 10.071, 7.062]], "Sn": [[0.291, 3.748, 1.538], [8.043, 5.041, 8.918], [6.955, 8.777, 3.999], [3.947, 9.594, 5.749], [10.071, 9.143, 10.277], [1.91, 1.753, 6.609], [8.368, 6.529, 1.149], [6.766, 3.428, 4.196], [0.722, 8.215, 7.63], [2.221, 6.307, 2.284], [9.893, 3.515, 5.76], [4.525, 0.396, 10.578], [9.857, 0.64, 7.792], [4.738, 7.538, 0.555], [8.72, 1.0, 3.229], [1.022, 10.208, 4.69], [7.084, 0.651, 6.396], [0.977, 6.863, 4.989], [2.857, 3.976, 4.482], [6.162, 6.349, 6.162]], "Zn": [[10.161, 8.747, 2.565], [1.943, 9.636, 1.275], [8.894, 5.649, 3.813], [5.487, 0.408, 3.08], [2.869, 5.292, 7.578], [5.179, 3.401, 7.144]]}}, "structure_relaxed_by_dft": {"cubic_cell_side_angstrom": 10.864, "positions_angstrom": {"Ge": [[8.101, 8.372, 7.512], [6.706, 2.141, 9.488], [9.349, 1.671, 0.218], [5.15, 8.536, 8.424], [5.585, 5.798, 2.894], [7.159, 10.05, 0.684], [2.418, 10.376, 8.776], [0.017, 3.735, 8.915], [0.51, 6.191, 10.184], [2.673, 1.475, 2.384]], "O": [[1.826, 2.449, 1.266], [0.642, 7.363, 3.051], [2.747, 6.041, 4.392], [9.629, 5.124, 1.948], [5.766, 6.99, 4.243], [9.545, 4.184, 7.671], [0.346, 2.273, 7.948], [6.971, 9.939, 2.418], [6.515, 0.635, 10.747], [6.652, 3.689, 8.474], [5.404, 10.474, 6.698], [0.899, 2.989, 5.263], [8.099, 2.794, 10.43], [6.841, 8.871, 8.659], [7.312, 5.83, 10.527], [4.277, 9.964, 8.985], [9.574, 0.383, 9.787], [6.767, 1.812, 2.96], [4.167, 5.802, 1.754], [5.074, 9.601, 4.06], [0.531, 9.99, 8.729], [10.132, 10.408, 3.665], [7.511, 7.995, 5.814], [8.196, 8.735, 0.15], [3.142, 3.427, 6.47], [4.92, 2.136, 9.589], [10.275, 5.424, 5.068], [0.058, 9.677, 1.036], [4.574, 7.213, 9.48], [2.74, 1.122, 8.228], [1.246, 7.613, 9.496], [8.965, 1.765, 6.387], [7.638, 10.703, 4.639], [7.55, 6.515, 7.704], [2.535, 10.666, 10.56], [3.376, 2.259, 3.767], [9.92, 2.178, 1.892], [7.091, 4.873, 2.708], [10.167, 7.244, 0.279], [2.518, 9.184, 7.415], [4.905, 4.449, 4.014], [2.907, 7.977, 1.31], [1.48, 4.501, 3.004], [1.486, 6.474, 6.869], [8.597, 0.339, 1.225], [2.75, 0.323, 5.385], [1.362, 5.412, 0.657], [1.423, 4.829, 8.959], [6.308, 7.132, 1.728], [2.339, 8.638, 4.756], [4.755, 5.271, 7.063], [9.636, 8.04, 8.454], [4.185, 0.858, 1.657], [7.458, 4.909, 5.394], [8.561, 7.585, 3.014], [5.386, 9.422, 0.429], [4.83, 7.906, 6.78], [10.808, 8.457, 5.762], [1.887, 10.818, 2.848], [8.805, 2.926, 4.126], [6.072, 2.322, 5.786], [7.411, 1.064, 8.314], [0.425, 0.319, 6.325], [10.713, 2.846, 10.495], [9.957, 5.146, 9.801], [8.638, 10.049, 7.074]], "Sn": [[0.29, 3.761, 1.54], [8.052, 5.011, 8.92], [6.96, 8.749, 3.998], [3.933, 9.544, 5.716], [10.064, 9.147, 10.243], [1.915, 1.762, 6.572], [8.374, 6.563, 1.121], [6.727, 3.397, 4.186], [0.739, 8.195, 7.615], [2.217, 6.324, 2.29], [9.848, 3.515, 5.754], [4.502, 0.416, 10.576], [9.879, 0.626, 7.772], [4.731, 7.531, 0.547], [8.687, 0.977, 3.212], [1.017, 10.183, 4.669], [7.065, 0.635, 6.41], [0.932, 6.839, 4.976], [2.852, 3.999, 4.486], [6.172, 6.319, 6.162]], "Zn": [[10.136, 8.747, 2.542], [1.937, 9.645, 1.265], [8.849, 5.611, 3.774], [5.466, 0.374, 3.074], [2.877, 5.3, 7.581], [5.16, 3.38, 7.154]]}}, "run_times": ["r²SCAN response to a field in our DFT code, 4 runs (99 to 102 atoms): 29 to 37 s each on one H100."]}